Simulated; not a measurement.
{"formula": "C8H14Cl2N10", "space_group": "P-1", "property": "orbital make-up of the electronic states", "method": {"name": "r²SCAN+rVV10, with Löwdin's projections of the states", "program": "our DFT code", "known_error": "In our tests on 61 crystals, our DFT code and VASP agreed within 0.05 eV on a centre and 1 point on a share nine times in ten, but another choice of orbitals often changes a share by 10 to 60% of itself, and typically moves a centre by 0.1 eV, or by 0.3 for an early metal's d and 0.7 for a metal's p."}, "notes": ["Our DFT code projects the states on free atoms' orbitals, made orthogonal by Löwdin's method, and our own script averages over energy, so counts and shares are approximate.", "A shell's centre is the mean energy of the middle 80% of its filled states, over all its element's atoms, and its marks are the means around their 10% and 90% points. Its count includes its share of the bonds, so a formally empty shell has one too.", "Energies are from the valence-band top, and states are counted down to −12 eV. A shell may have gaps between its marks, so its centre is a mean and needn't be a level. Weight in a distant band can pull a mark far out, and the centre too.", "The shares of the highest filled and the lowest empty state are means over any states that are degenerate with them. Those within 0.3 eV can differ, since a flatter band nearby can outweigh that state.", "The rest of the states lies in shells that aren't named, such as most elements' outer s, or in no orbital, as between the atoms.", "The remaining notes are on the crystal's structure and ground state.", "In a crystal of molecules, the gap in r²SCAN+rVV10 was typically 35 to 45% narrower than by G₀W₀ in our tests."], "caution": "Some of these results are doubtful; see the notes after them.", "structure": {"cell": {"a": 6.448, "b": 7.008, "c": 8.452, "alpha": 99.04, "beta": 105.66, "gamma": 116.19}, "sites": [["C", "2i", 0.0137, 0.2934, 0.0966], ["C", "2i", 0.0226, 0.9687, 0.4246], ["C", "2i", 0.1469, 0.2055, 0.896], ["C", "2i", 0.1643, 0.1364, 0.7343], ["H", "2i", 0.0702, 0.6164, 0.6984], ["H", "2i", 0.2132, 0.013, 0.4438], ["H", "2i", 0.2597, 0.7602, 0.2843], ["H", "2i", 0.3045, 0.7149, 0.9041], ["H", "2i", 0.3511, 0.1716, 0.7485], ["H", "2i", 0.3568, 0.3853, 0.2981], ["H", "2i", 0.3924, 1.0084, 0.2556], ["N", "2i", 0.0531, 0.7872, 0.077], ["N", "2i", 0.1286, 0.6735, 0.8298], ["N", "2i", 0.2447, 0.3286, 0.1689], ["N", "2i", 0.2839, 0.8385, 0.1922], ["N", "2i", 0.3296, 0.2757, 0.0464], ["Cl", "2i", 0.3384, 0.6569, 0.5268]], "relaxed_in": "r²SCAN+rVV10", "starting_structure": "a measured one from the Crystallography Open Database"}, "values": {"filled_shells": {"C 2p": {"electrons_per_atom": 2.4, "centre_eV": -5.77, "lower_mark_eV": -10.2, "upper_mark_eV": -1.6}, "H 1s": {"electrons_per_atom": 0.5, "centre_eV": -7.36, "lower_mark_eV": -10.7, "upper_mark_eV": -3.6}, "N 2p": {"electrons_per_atom": 3.6, "centre_eV": -5.99, "lower_mark_eV": -10.7, "upper_mark_eV": -1.4}, "Cl 3p": {"electrons_per_atom": 5.7, "centre_eV": -1.17, "lower_mark_eV": -1.9, "upper_mark_eV": -0.7}}, "shares_within_0.3_eV_of_the_valence_band_top_percent": {"N 2p": 49, "C 2p": 46, "Cl 3p": 4, "the rest": 1}, "shares_within_0.3_eV_of_the_conduction_band_bottom_percent": {"C 2p": 62, "N 2p": 34, "H 1s": 1, "the rest": 2}, "shares_of_the_highest_filled_state_percent": {"N 2p": 62, "C 2p": 37, "the rest": 1}, "shares_of_the_lowest_empty_state_percent": {"C 2p": 61, "N 2p": 35, "H 1s": 1, "the rest": 3}}, "ground_state": {"method": "r²SCAN+rVV10", "program": "our DFT code", "energy_above_hull_meV_per_atom": 231, "magnetic_order": "none"}, "notes_on_the_results": {"notes": ["What a shell has below the lowest energy that is counted, as in the 2s bands of N, O and F, is left out, so its count can be short. That limit may run through a band here, so the marks and centres of C 2p, H 1s and N 2p may depend on it."]}, "run_times": {"this_property": ["Our DFT code, r²SCAN+rVV10 single point with density of states (34 atoms, 100 k-points, 880-point k-mesh for the density of states): 3.6 min on 16 vCPUs (Intel Xeon)."]}}